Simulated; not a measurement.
{"series": "XPS lines: the vacancy at site 204 in a stack of SiO₂ on Si(001) (model 3), and in stacks of the same bonding, by the channel's share of Ge", "what_changes": "the channel's share of Ge. The atom with the hole differs too, as each member says", "about": "These values are gathered from the members' own records, and the series may have further members that aren't given here. A pair of members is compared in the methods that have both. The methods disagree on it if two put it in opposite orders, each by more than any stated margin, and it's otherwise too close to tell if one is within that margin. Signs are counted likewise. A percentage is null where the mean size is within the margin. Agreement between methods doesn't show that they're right.", "quantities": [{"quantity": "the change that the defect makes in an atom's O 1s binding energy, in eV, with the defect in charge 0", "methods_and_checks": [{"for": ["0%: a vacancy of O (built at O204), 2.7 Å into the amorphous SiO₂ from interface 1: O192, 2.5 Å from the defect's centre, with bonds to two Si"], "about": "XPS binding energies by ΔSCF in VASP 6.6.1, with plane waves to 420 eV and PAW potentials, in the screened hybrid HSE06, the meta-GGA r²SCAN and the GGA PBEsol, each self-consistent. A binding energy is the total energy with one core electron taken from one atom, less the ground state's, with the atoms held. The valence electrons relax about the hole. The hole is spherical and has no spin, and the other core electrons are frozen, so there are no multiplets, spin–orbit splittings, satellites or widths. The structures were relaxed beforehand in our DFT code's HSE06. The runs have the one k-point (¼, ¼, ¼). The electron leaves the cell, and the hole's periodic images are removed by this study's own solution of Komsa and Pasquarello's model, with the layers' calculated optical permittivities. That leaves a lone hole at its nearest interface, with the thick layer on each side going on for ever, and with any layer of under 8.5 Å between them as it is. No layer has free carriers. The defect has the lowest form that a search found near its site, from starts that were built by rule or proposed by learned potentials. It's named as it was built, and its bonds show what it became. Only a few of the added and near atoms have a hole. Most near ones were picked for a bond to an added atom or for the largest change of their potential in our DFT code, so they aren't typical. Each charge has the spin that a search for lower electronic states found in our DFT code, and keeps it with the hole. Of the charges that stayed at the defect, those given are up to three that HSE06 has lowest as the Fermi level crosses the gap of Si, with the one at its top, and the neutral one of a bare O vacancy. None under −4 was tried, and those over +4 only for some impurities and added protons. The defect's own images are removed by that model too, with static permittivities, and its cell is lined up with the clean stack at the far atoms. Each binding energy is calculated as a difference from the same line in a gas, and put on an absolute scale by the measured O 1s at 539.9 eV in H₂O (as given in Huang, J. Chem. Theory Comput., 20, 7990, 2024). A shift uses no measured value. The valence edge of Si is its bulk's, at the layer's middle in the clean stack, in each functional's own bands, and a crystal's includes spin–orbit coupling. Its distance from this cell's last filled level is our DFT code's, with r²SCAN's for PBEsol. A measurement from the Fermi level is higher by that level's height over the edge. Against measurements, this study's HSE06 values (r²SCAN's at metals) were off on average by 0.32 eV (28.4%) in 55 shifts of atoms at interfaces or defects (with the right sign in 50 of the 51 of 0.3 eV or more), 0.33 eV (12.1%) in 16 shifts between layers (with the right sign in 16 of the 16 of 0.3 eV or more) and 0.42 eV (42% of a typical shift of 1 eV) in 38 lines counted from another element's or from a metal's Fermi level. Our marks are 25% with nine right signs in ten for each of the first two groups, and 0.5 eV for the third. By those, the first misses. Without GeO₂'s values, whose miss led us to change Ge's PAW file, the first group was 0.29 eV (26.6%) off, and the first misses. 49 more measured values have no calculated one. A measured peak's assignment to a bonding is itself often inferred, and some were measured on another shell, as Ga's and Ge's 3d. Of the shifts in the first two groups, O's 12 were 0.50 eV (32.1%) off. As a test of the frozen core, HSE06's shifts between gas molecules were set against all-electron ΔSCF in PySCF: O 1s was, on average over 15 shifts, 0.02 eV (1%) off. Each value is one atom's, in one small model, and atoms of one bonding differ by a few tenths of an eV in a glass. The core is frozen but for the hole."}, {"for": ["25%: a vacancy of O (built at O204), 2.7 Å into the amorphous SiO₂ from interface 1: O192, 2.5 Å from the defect's centre, with bonds to two Si"], "about": "XPS binding energies by ΔSCF in VASP 6.6.1, with plane waves to 420 eV and PAW potentials, in the screened hybrid HSE06, the meta-GGA r²SCAN and the GGA PBEsol, each self-consistent. A binding energy is the total energy with one core electron taken from one atom, less the ground state's, with the atoms held. The valence electrons relax about the hole. The hole is spherical and has no spin, and the other core electrons are frozen, so there are no multiplets, spin–orbit splittings, satellites or widths. The structures were relaxed beforehand in our DFT code's HSE06. The runs have the one k-point (¼, ¼, ¼). The electron leaves the cell, and the hole's periodic images are removed by this study's own solution of Komsa and Pasquarello's model, with the layers' calculated optical permittivities. That leaves a lone hole at its nearest interface, with the thick layer on each side going on for ever, and with any layer of under 8.5 Å between them as it is. No layer has free carriers. The defect has the lowest form that a search found near its site, from starts that were built by rule or proposed by learned potentials. It's named as it was built, and its bonds show what it became. Only a few of the added and near atoms have a hole. Most near ones were picked for a bond to an added atom or for the largest change of their potential in our DFT code, so they aren't typical. Each charge has the spin that a search for lower electronic states found in our DFT code, and keeps it with the hole. Of the charges that stayed at the defect, those given are up to three that HSE06 has lowest as the Fermi level crosses the gap of Si₀.₇₅Ge₀.₂₅, with the one at its top, and the neutral one of a bare O vacancy. None under −4 was tried, and those over +4 only for some impurities and added protons. The defect's own images are removed by that model too, with static permittivities, and its cell is lined up with the clean stack at the far atoms. Each binding energy is calculated as a difference from the same line in a gas, and put on an absolute scale by the measured O 1s at 539.9 eV in H₂O (as given in Huang, J. Chem. Theory Comput., 20, 7990, 2024). A shift uses no measured value. The valence edge of Si₀.₇₅Ge₀.₂₅ is its bulk's, at the layer's middle in the clean stack, in each functional's own bands, and a crystal's includes spin–orbit coupling. Its distance from this cell's last filled level is our DFT code's, with r²SCAN's for PBEsol. A measurement from the Fermi level is higher by that level's height over the edge. Against measurements, this study's HSE06 values (r²SCAN's at metals) were off on average by 0.32 eV (28.4%) in 55 shifts of atoms at interfaces or defects (with the right sign in 50 of the 51 of 0.3 eV or more), 0.33 eV (12.1%) in 16 shifts between layers (with the right sign in 16 of the 16 of 0.3 eV or more) and 0.42 eV (42% of a typical shift of 1 eV) in 38 lines counted from another element's or from a metal's Fermi level. Our marks are 25% with nine right signs in ten for each of the first two groups, and 0.5 eV for the third. By those, the first misses. Without GeO₂'s values, whose miss led us to change Ge's PAW file, the first group was 0.29 eV (26.6%) off, and the first misses. 49 more measured values have no calculated one. A measured peak's assignment to a bonding is itself often inferred, and some were measured on another shell, as Ga's and Ge's 3d. Of the shifts in the first two groups, O's 12 were 0.50 eV (32.1%) off. As a test of the frozen core, HSE06's shifts between gas molecules were set against all-electron ΔSCF in PySCF: O 1s was, on average over 15 shifts, 0.02 eV (1%) off. Each value is one atom's, in one small model, and atoms of one bonding differ by a few tenths of an eV in a glass. The core is frozen but for the hole."}, {"for": ["50%: a vacancy of O (built at O204), 2.7 Å into the amorphous SiO₂ from interface 1: O192, 2.5 Å from the defect's centre, with bonds to two Si"], "about": "XPS binding energies by ΔSCF in VASP 6.6.1, with plane waves to 420 eV and PAW potentials, in the screened hybrid HSE06, the meta-GGA r²SCAN and the GGA PBEsol, each self-consistent. A binding energy is the total energy with one core electron taken from one atom, less the ground state's, with the atoms held. The valence electrons relax about the hole. The hole is spherical and has no spin, and the other core electrons are frozen, so there are no multiplets, spin–orbit splittings, satellites or widths. The structures were relaxed beforehand in our DFT code's HSE06. The runs have the one k-point (¼, ¼, ¼). The electron leaves the cell, and the hole's periodic images are removed by this study's own solution of Komsa and Pasquarello's model, with the layers' calculated optical permittivities. That leaves a lone hole at its nearest interface, with the thick layer on each side going on for ever, and with any layer of under 8.5 Å between them as it is. No layer has free carriers. The defect has the lowest form that a search found near its site, from starts that were built by rule or proposed by learned potentials. It's named as it was built, and its bonds show what it became. Only a few of the added and near atoms have a hole. Most near ones were picked for a bond to an added atom or for the largest change of their potential in our DFT code, so they aren't typical. Each charge has the spin that a search for lower electronic states found in our DFT code, and keeps it with the hole. Of the charges that stayed at the defect, those given are up to three that HSE06 has lowest as the Fermi level crosses the gap of Si₀.₅Ge₀.₅, with the one at its top, and the neutral one of a bare O vacancy. None under −4 was tried, and those over +4 only for some impurities and added protons. The defect's own images are removed by that model too, with static permittivities, and its cell is lined up with the clean stack at the far atoms. Each binding energy is calculated as a difference from the same line in a gas, and put on an absolute scale by the measured O 1s at 539.9 eV in H₂O (as given in Huang, J. Chem. Theory Comput., 20, 7990, 2024). A shift uses no measured value. The valence edge of Si₀.₅Ge₀.₅ is its bulk's, at the layer's middle in the clean stack, in each functional's own bands, and a crystal's includes spin–orbit coupling. Its distance from this cell's last filled level is our DFT code's, with r²SCAN's for PBEsol. A measurement from the Fermi level is higher by that level's height over the edge. Against measurements, this study's HSE06 values (r²SCAN's at metals) were off on average by 0.32 eV (28.4%) in 55 shifts of atoms at interfaces or defects (with the right sign in 50 of the 51 of 0.3 eV or more), 0.33 eV (12.1%) in 16 shifts between layers (with the right sign in 16 of the 16 of 0.3 eV or more) and 0.42 eV (42% of a typical shift of 1 eV) in 38 lines counted from another element's or from a metal's Fermi level. Our marks are 25% with nine right signs in ten for each of the first two groups, and 0.5 eV for the third. By those, the first misses. Without GeO₂'s values, whose miss led us to change Ge's PAW file, the first group was 0.29 eV (26.6%) off, and the first misses. 49 more measured values have no calculated one. A measured peak's assignment to a bonding is itself often inferred, and some were measured on another shell, as Ga's and Ge's 3d. Of the shifts in the first two groups, O's 12 were 0.50 eV (32.1%) off. As a test of the frozen core, HSE06's shifts between gas molecules were set against all-electron ΔSCF in PySCF: O 1s was, on average over 15 shifts, 0.02 eV (1%) off. Each value is one atom's, in one small model, and atoms of one bonding differ by a few tenths of an eV in a glass. The core is frozen but for the hole."}], "members": [{"member": "0%: a vacancy of O (built at O204), 2.7 Å into the amorphous SiO₂ from interface 1: O192, 2.5 Å from the defect's centre, with bonds to two Si", "HSE06": -0.32, "r²SCAN": -0.32, "PBEsol": -0.31}, {"member": "25%: a vacancy of O (built at O204), 2.7 Å into the amorphous SiO₂ from interface 1: O192, 2.5 Å from the defect's centre, with bonds to two Si", "HSE06": -0.31, "r²SCAN": -0.31, "PBEsol": -0.31}, {"member": "50%: a vacancy of O (built at O204), 2.7 Å into the amorphous SiO₂ from interface 1: O192, 2.5 Å from the defect's centre, with bonds to two Si", "HSE06": -0.31, "r²SCAN": -0.31, "PBEsol": -0.31}], "agreement": {"margin": 0.1, "all methods": {"on_each_member's_sign": {"agree": 3, "disagree": 0}, "on_each_pair's_order": {"agree": 0, "disagree": 0, "too_close_to_tell": 3}}, "r²SCAN against HSE06": {"on_each_member's_sign": {"agree": 3, "disagree": 0}, "on_each_pair's_order": {"agree": 0, "disagree": 0, "too_close_to_tell": 3}, "mean_difference": 0.0, "mean_absolute_difference_as_percent_of_the_mean_size": 0.0, "mean_absolute_difference_in_changes_between_members_as_percent_of_their_mean_size": null}, "PBEsol against HSE06": {"on_each_member's_sign": {"agree": 3, "disagree": 0}, "on_each_pair's_order": {"agree": 0, "disagree": 0, "too_close_to_tell": 3}, "mean_difference": 0.00333, "mean_absolute_difference_as_percent_of_the_mean_size": 1.1, "mean_absolute_difference_in_changes_between_members_as_percent_of_their_mean_size": null}}}, {"quantity": "the change that the defect makes in an atom's Si 2p binding energy, in eV, with the defect in charge 0", "methods_and_checks": [{"for": ["0%: a vacancy of O (built at O204), 2.7 Å into the amorphous SiO₂ from interface 1: Si131, 1.5 Å from the defect's centre, with bonds to three O and one Si", "0%: a vacancy of O (built at O204), 2.7 Å into the amorphous SiO₂ from interface 1: Si134, 1.2 Å from the defect's centre, with bonds to three O and one Si"], "about": "XPS binding energies by ΔSCF in VASP 6.6.1, with plane waves to 420 eV and PAW potentials, in the screened hybrid HSE06, the meta-GGA r²SCAN and the GGA PBEsol, each self-consistent. A binding energy is the total energy with one core electron taken from one atom, less the ground state's, with the atoms held. The valence electrons relax about the hole. The hole is spherical and has no spin, and the other core electrons are frozen, so there are no multiplets, spin–orbit splittings, satellites or widths. The structures were relaxed beforehand in our DFT code's HSE06. The runs have the one k-point (¼, ¼, ¼). The electron leaves the cell, and the hole's periodic images are removed by this study's own solution of Komsa and Pasquarello's model, with the layers' calculated optical permittivities. That leaves a lone hole at its nearest interface, with the thick layer on each side going on for ever, and with any layer of under 8.5 Å between them as it is. No layer has free carriers. The defect has the lowest form that a search found near its site, from starts that were built by rule or proposed by learned potentials. It's named as it was built, and its bonds show what it became. Only a few of the added and near atoms have a hole. Most near ones were picked for a bond to an added atom or for the largest change of their potential in our DFT code, so they aren't typical. Each charge has the spin that a search for lower electronic states found in our DFT code, and keeps it with the hole. Of the charges that stayed at the defect, those given are up to three that HSE06 has lowest as the Fermi level crosses the gap of Si, with the one at its top, and the neutral one of a bare O vacancy. None under −4 was tried, and those over +4 only for some impurities and added protons. The defect's own images are removed by that model too, with static permittivities, and its cell is lined up with the clean stack at the far atoms. Each binding energy is calculated as a difference from the same line in a gas, and put on an absolute scale by the measured Si 2p at 107.3 eV in SiH₄ (as given in Ozaki, arXiv:1607.05544, 2016). A shift uses no measured value. The valence edge of Si is its bulk's, at the layer's middle in the clean stack, in each functional's own bands, and a crystal's includes spin–orbit coupling. Its distance from this cell's last filled level is our DFT code's, with r²SCAN's for PBEsol. A measurement from the Fermi level is higher by that level's height over the edge. Against measurements, this study's HSE06 values (r²SCAN's at metals) were off on average by 0.32 eV (28.4%) in 55 shifts of atoms at interfaces or defects (with the right sign in 50 of the 51 of 0.3 eV or more), 0.33 eV (12.1%) in 16 shifts between layers (with the right sign in 16 of the 16 of 0.3 eV or more) and 0.42 eV (42% of a typical shift of 1 eV) in 38 lines counted from another element's or from a metal's Fermi level. Our marks are 25% with nine right signs in ten for each of the first two groups, and 0.5 eV for the third. By those, the first misses. Without GeO₂'s values, whose miss led us to change Ge's PAW file, the first group was 0.29 eV (26.6%) off, and the first misses. 49 more measured values have no calculated one. A measured peak's assignment to a bonding is itself often inferred, and some were measured on another shell, as Ga's and Ge's 3d. Of the shifts in the first two groups, Si's 36 were 0.20 eV (10.8%) off. As a test of the frozen core, HSE06's shifts between gas molecules were set against all-electron ΔSCF in PySCF: Si 2p was, on average over 5 shifts, 0.26 eV (12%) too large. Each value is one atom's, in one small model, and atoms of one bonding differ by a few tenths of an eV in a glass. The core is frozen but for the hole."}, {"for": ["25%: a vacancy of O (built at O204), 2.7 Å into the amorphous SiO₂ from interface 1: Si131, 1.5 Å from the defect's centre, with bonds to three O and one Si", "25%: a vacancy of O (built at O204), 2.7 Å into the amorphous SiO₂ from interface 1: Si134, 1.2 Å from the defect's centre, with bonds to three O and one Si"], "about": "XPS binding energies by ΔSCF in VASP 6.6.1, with plane waves to 420 eV and PAW potentials, in the screened hybrid HSE06, the meta-GGA r²SCAN and the GGA PBEsol, each self-consistent. A binding energy is the total energy with one core electron taken from one atom, less the ground state's, with the atoms held. The valence electrons relax about the hole. The hole is spherical and has no spin, and the other core electrons are frozen, so there are no multiplets, spin–orbit splittings, satellites or widths. The structures were relaxed beforehand in our DFT code's HSE06. The runs have the one k-point (¼, ¼, ¼). The electron leaves the cell, and the hole's periodic images are removed by this study's own solution of Komsa and Pasquarello's model, with the layers' calculated optical permittivities. That leaves a lone hole at its nearest interface, with the thick layer on each side going on for ever, and with any layer of under 8.5 Å between them as it is. No layer has free carriers. The defect has the lowest form that a search found near its site, from starts that were built by rule or proposed by learned potentials. It's named as it was built, and its bonds show what it became. Only a few of the added and near atoms have a hole. Most near ones were picked for a bond to an added atom or for the largest change of their potential in our DFT code, so they aren't typical. Each charge has the spin that a search for lower electronic states found in our DFT code, and keeps it with the hole. Of the charges that stayed at the defect, those given are up to three that HSE06 has lowest as the Fermi level crosses the gap of Si₀.₇₅Ge₀.₂₅, with the one at its top, and the neutral one of a bare O vacancy. None under −4 was tried, and those over +4 only for some impurities and added protons. The defect's own images are removed by that model too, with static permittivities, and its cell is lined up with the clean stack at the far atoms. Each binding energy is calculated as a difference from the same line in a gas, and put on an absolute scale by the measured Si 2p at 107.3 eV in SiH₄ (as given in Ozaki, arXiv:1607.05544, 2016). A shift uses no measured value. The valence edge of Si₀.₇₅Ge₀.₂₅ is its bulk's, at the layer's middle in the clean stack, in each functional's own bands, and a crystal's includes spin–orbit coupling. Its distance from this cell's last filled level is our DFT code's, with r²SCAN's for PBEsol. A measurement from the Fermi level is higher by that level's height over the edge. Against measurements, this study's HSE06 values (r²SCAN's at metals) were off on average by 0.32 eV (28.4%) in 55 shifts of atoms at interfaces or defects (with the right sign in 50 of the 51 of 0.3 eV or more), 0.33 eV (12.1%) in 16 shifts between layers (with the right sign in 16 of the 16 of 0.3 eV or more) and 0.42 eV (42% of a typical shift of 1 eV) in 38 lines counted from another element's or from a metal's Fermi level. Our marks are 25% with nine right signs in ten for each of the first two groups, and 0.5 eV for the third. By those, the first misses. Without GeO₂'s values, whose miss led us to change Ge's PAW file, the first group was 0.29 eV (26.6%) off, and the first misses. 49 more measured values have no calculated one. A measured peak's assignment to a bonding is itself often inferred, and some were measured on another shell, as Ga's and Ge's 3d. Of the shifts in the first two groups, Si's 36 were 0.20 eV (10.8%) off. As a test of the frozen core, HSE06's shifts between gas molecules were set against all-electron ΔSCF in PySCF: Si 2p was, on average over 5 shifts, 0.26 eV (12%) too large. Each value is one atom's, in one small model, and atoms of one bonding differ by a few tenths of an eV in a glass. The core is frozen but for the hole."}, {"for": ["50%: a vacancy of O (built at O204), 2.7 Å into the amorphous SiO₂ from interface 1: Si131, 1.5 Å from the defect's centre, with bonds to three O and one Si", "50%: a vacancy of O (built at O204), 2.7 Å into the amorphous SiO₂ from interface 1: Si134, 1.2 Å from the defect's centre, with bonds to three O and one Si"], "about": "XPS binding energies by ΔSCF in VASP 6.6.1, with plane waves to 420 eV and PAW potentials, in the screened hybrid HSE06, the meta-GGA r²SCAN and the GGA PBEsol, each self-consistent. A binding energy is the total energy with one core electron taken from one atom, less the ground state's, with the atoms held. The valence electrons relax about the hole. The hole is spherical and has no spin, and the other core electrons are frozen, so there are no multiplets, spin–orbit splittings, satellites or widths. The structures were relaxed beforehand in our DFT code's HSE06. The runs have the one k-point (¼, ¼, ¼). The electron leaves the cell, and the hole's periodic images are removed by this study's own solution of Komsa and Pasquarello's model, with the layers' calculated optical permittivities. That leaves a lone hole at its nearest interface, with the thick layer on each side going on for ever, and with any layer of under 8.5 Å between them as it is. No layer has free carriers. The defect has the lowest form that a search found near its site, from starts that were built by rule or proposed by learned potentials. It's named as it was built, and its bonds show what it became. Only a few of the added and near atoms have a hole. Most near ones were picked for a bond to an added atom or for the largest change of their potential in our DFT code, so they aren't typical. Each charge has the spin that a search for lower electronic states found in our DFT code, and keeps it with the hole. Of the charges that stayed at the defect, those given are up to three that HSE06 has lowest as the Fermi level crosses the gap of Si₀.₅Ge₀.₅, with the one at its top, and the neutral one of a bare O vacancy. None under −4 was tried, and those over +4 only for some impurities and added protons. The defect's own images are removed by that model too, with static permittivities, and its cell is lined up with the clean stack at the far atoms. Each binding energy is calculated as a difference from the same line in a gas, and put on an absolute scale by the measured Si 2p at 107.3 eV in SiH₄ (as given in Ozaki, arXiv:1607.05544, 2016). A shift uses no measured value. The valence edge of Si₀.₅Ge₀.₅ is its bulk's, at the layer's middle in the clean stack, in each functional's own bands, and a crystal's includes spin–orbit coupling. Its distance from this cell's last filled level is our DFT code's, with r²SCAN's for PBEsol. A measurement from the Fermi level is higher by that level's height over the edge. Against measurements, this study's HSE06 values (r²SCAN's at metals) were off on average by 0.32 eV (28.4%) in 55 shifts of atoms at interfaces or defects (with the right sign in 50 of the 51 of 0.3 eV or more), 0.33 eV (12.1%) in 16 shifts between layers (with the right sign in 16 of the 16 of 0.3 eV or more) and 0.42 eV (42% of a typical shift of 1 eV) in 38 lines counted from another element's or from a metal's Fermi level. Our marks are 25% with nine right signs in ten for each of the first two groups, and 0.5 eV for the third. By those, the first misses. Without GeO₂'s values, whose miss led us to change Ge's PAW file, the first group was 0.29 eV (26.6%) off, and the first misses. 49 more measured values have no calculated one. A measured peak's assignment to a bonding is itself often inferred, and some were measured on another shell, as Ga's and Ge's 3d. Of the shifts in the first two groups, Si's 36 were 0.20 eV (10.8%) off. As a test of the frozen core, HSE06's shifts between gas molecules were set against all-electron ΔSCF in PySCF: Si 2p was, on average over 5 shifts, 0.26 eV (12%) too large. Each value is one atom's, in one small model, and atoms of one bonding differ by a few tenths of an eV in a glass. The core is frozen but for the hole."}], "members": [{"member": "0%: a vacancy of O (built at O204), 2.7 Å into the amorphous SiO₂ from interface 1: Si131, 1.5 Å from the defect's centre, with bonds to three O and one Si", "HSE06": -0.63, "r²SCAN": -0.69, "PBEsol": -0.6}, {"member": "0%: a vacancy of O (built at O204), 2.7 Å into the amorphous SiO₂ from interface 1: Si134, 1.2 Å from the defect's centre, with bonds to three O and one Si", "HSE06": -0.72, "r²SCAN": -0.77, "PBEsol": -0.69}, {"member": "25%: a vacancy of O (built at O204), 2.7 Å into the amorphous SiO₂ from interface 1: Si131, 1.5 Å from the defect's centre, with bonds to three O and one Si", "HSE06": -0.63, "r²SCAN": -0.68, "PBEsol": -0.59}, {"member": "25%: a vacancy of O (built at O204), 2.7 Å into the amorphous SiO₂ from interface 1: Si134, 1.2 Å from the defect's centre, with bonds to three O and one Si", "HSE06": -0.72, "r²SCAN": -0.77, "PBEsol": -0.69}, {"member": "50%: a vacancy of O (built at O204), 2.7 Å into the amorphous SiO₂ from interface 1: Si131, 1.5 Å from the defect's centre, with bonds to three O and one Si", "HSE06": -0.63, "r²SCAN": -0.69, "PBEsol": -0.6}, {"member": "50%: a vacancy of O (built at O204), 2.7 Å into the amorphous SiO₂ from interface 1: Si134, 1.2 Å from the defect's centre, with bonds to three O and one Si", "HSE06": -0.72, "r²SCAN": -0.78, "PBEsol": -0.69}], "agreement": {"margin": 0.1, "all methods": {"on_each_member's_sign": {"agree": 6, "disagree": 0}, "on_each_pair's_order": {"agree": 0, "disagree": 0, "too_close_to_tell": 15}}, "r²SCAN against HSE06": {"on_each_member's_sign": {"agree": 6, "disagree": 0}, "on_each_pair's_order": {"agree": 0, "disagree": 0, "too_close_to_tell": 15}, "mean_difference": -0.055, "mean_absolute_difference_as_percent_of_the_mean_size": 8.1, "mean_absolute_difference_in_changes_between_members_as_percent_of_their_mean_size": null}, "PBEsol against HSE06": {"on_each_member's_sign": {"agree": 6, "disagree": 0}, "on_each_pair's_order": {"agree": 0, "disagree": 0, "too_close_to_tell": 15}, "mean_difference": 0.0317, "mean_absolute_difference_as_percent_of_the_mean_size": 4.7, "mean_absolute_difference_in_changes_between_members_as_percent_of_their_mean_size": null}}}]}